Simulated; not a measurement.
{"formula": "TaW2MnB4", "space_group": "Pmm2", "property": "electric field gradients and quadrupole couplings", "method": {"name": "r²SCAN", "program": "dft", "known_error": "In our tests on 74 crystals, none a known magnet or with a U, 83 quadrupole couplings lay typically 10% from the measured ones, but small ones can be far off, and in four salts with nearly degenerate d orbitals Fe's Mössbauer splittings were mostly 1.6 to 3 times too large."}, "notes": ["The gradients are for atoms at rest. Vzz is the tensor's principal value of largest size. A coupling is the size of eQVzz/h, for the isotope's tabulated quadrupole moment Q (Stone, IAEA, INDC(NDS)-0833, 2021). A site's number counts its element's sites in the structure's order.", "Spin–orbit coupling is left out, which can move the gradients at and beside Ta and W. In our tests it moved some heavy elements' by next to nothing, and Bi's in Bi₂Se₃ by over half.", "We haven't compared a gradient at W1 and W2 with measurement, so the known error doesn't cover it.", "The gradients are those of the magnetic state, whose order, uneven filling of the orbitals or slight distortion can give a site a gradient or an asymmetry that the structure's symmetry forbids. Where it makes a site's atoms differ, the largest is given. An NQR line leaves out the hyperfine field of that order, which would split it.", "The remaining notes are on the crystal's structure and ground state.", "r²SCAN can give a metal moments that are too large, or that the real one lacks, and can choose the wrong order."], "caution": "Some of these results are doubtful; see the notes after them.", "values": {"sites": {"Ta": {"Vzz_1e21_V_per_m2": -6.0, "asymmetry": 0.26, "isotope": "181Ta", "quadrupole_coupling_size_MHz": 460, "highest_NQR_line_MHz": 97.9}, "W1": {"Vzz_1e21_V_per_m2": -15.5, "asymmetry": 0.51}, "W2": {"Vzz_1e21_V_per_m2": 5.35, "asymmetry": 0.22}, "Mn": {"Vzz_1e21_V_per_m2": -1.69, "asymmetry": 0.81, "isotope": "55Mn", "quadrupole_coupling_size_MHz": 13.5, "highest_NQR_line_MHz": 3.69}, "B1": {"Vzz_1e21_V_per_m2": -0.3, "asymmetry": 0.59, "Vzz_axis": "along b", "isotope": "11B", "quadrupole_coupling_size_MHz": 0.292, "highest_NQR_line_MHz": 0.154}, "B2": {"Vzz_1e21_V_per_m2": -0.43, "asymmetry": 0.53, "Vzz_axis": "along c", "isotope": "11B", "quadrupole_coupling_size_MHz": 0.426, "highest_NQR_line_MHz": 0.223}, "B3": {"Vzz_1e21_V_per_m2": -0.3, "asymmetry": 0.78, "Vzz_axis": "along b", "isotope": "11B", "quadrupole_coupling_size_MHz": 0.291, "highest_NQR_line_MHz": 0.16}, "B4": {"Vzz_1e21_V_per_m2": 0.53, "asymmetry": 0.5, "Vzz_axis": "along c", "isotope": "11B", "quadrupole_coupling_size_MHz": 0.523, "highest_NQR_line_MHz": 0.272}}}, "structure": {"cell": {"a": 3.076, "b": 3.188, "c": 8.315}, "sites": [["Ta", "1a", 0, 0, 0], ["W", "1b", 0, 0.5, 0.4891], ["W", "1d", 0.5, 0.5, 0.7832], ["Mn", "1c", 0.5, 0, 0.2819], ["B", "1a", 0, 0, 0.6968], ["B", "1b", 0, 0.5, 0.2135], ["B", "1c", 0.5, 0, 0.5683], ["B", "1d", 0.5, 0.5, 0.0911]], "relaxed_in": "r²SCAN", "starting_structure": "a calculated one, made by putting other elements into a structure from the Materials Project or the Crystallography Open Database and relaxing it with the learned potential PET-OMat"}, "ground_state": {"method": "r²SCAN", "program": "dft", "energy_above_hull_meV_per_atom": 27, "magnetic_order": "ferromagnetic", "kind_of_order_is_decided_in_this_method": false}, "notes_on_the_results": {"notes": ["By Löwdin's projections, B1's p orbital along the axis of Vzz holds 0.94 electrons, and the two across it 0.87 each on average; B2's p orbital along the axis of Vzz holds 0.97 electrons, and the two across it 0.89 each on average; B4's p orbital along the axis of Vzz holds 0.89 electrons, and the two across it 0.92 each on average. These counts move charge from anions to cations, so they compare only between sites with like neighbours, and to about 0.03 electron. In our tests an imbalance of under 0.2 electron followed the gradient poorly.", "At Ta, W1, W2 and Mn, a coarser mesh of k-points may change the gradient by up to a quarter, or by 0.04 × 10²¹ V/m² where it is small.", "Where the asymmetry is near 1, Vzz's sign and axis say little.", "The remaining notes are on the crystal's structure and ground state.", "The magnetic order is undecided, since the lowest states are too close to rank with confidence."]}, "run_times": {"this_property": ["r²SCAN single point with electric field gradients, 2 runs (8 atoms, spin-polarised): 65 s (2,250 k-points) and 2.0 min (4,788 k-points) on 16 vCPUs (AMD EPYC).", "r²SCAN single point (8 atoms, 1,056 k-points, spin-polarised): 41 s on 16 vCPUs (AMD EPYC).", "Together these used 61 vCPU-minutes."]}}